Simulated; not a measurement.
{"formula": "PbCrPa2O8", "space_group": "Cmmm", "property": "relaxed structure and formation energy", "method": {"name": "r²SCAN", "program": "dft", "known_error": "On compounds of Pa to Cm in our tests, with or without rVV10, it missed over 50 measured formation enthalpies by 0.07 to 0.08 eV per atom and 147 volumes by 2.2% on average. Its competing phases and elements may have used any of our builds. Put on one zero, their energies agreed within 0.13 meV per atom in nine of ten, but about one magnetic run in fifty ended in another state."}, "notes": ["A learned potential took the relaxation's first steps, and DFT finished it. No distortion of lower symmetry was looked for, except any that an order of spins or orbitals brings, so the crystal may be unstable against one.", "The values with spin–orbit coupling rest on a further run, with no atom moved and the spins started along c. All the others leave it out. With Pa to Cm we haven't tested the coupling's effect on the formation energy against measurement, and it can differ much between functionals and between programs.", "The hull is built from a list of measured and predicted phases of these elements, in the same method. Most of those were relaxed by a learned potential and then loosely by DFT, which in a few left the potential's cell as it was.", "In our tests the cohesive energies of 22 transition metals missed by 0.4 eV per atom on average, and a compound carries its elements' errors in proportion.", "In our tests the cohesive energies of Th to Cm missed by up to 1 eV per atom.", "Without spin–orbit coupling, which lowers free atoms of Tl, Pb, Bi and Po, the cohesive energy is too high.", "A label such as O1 counts that element's sites, in the structure's order.", "Our list of phases has no other structure of this formula, so none was compared.", "Few compounds of Pa have been made, so a missing competing phase is likelier than usual.", "Protactinium has no stable isotope, so this crystal is radioactive.", "Its gap is called direct or indirect in the zone of the magnetic cell, which is 4 times as large as the crystal's primitive cell and folds its bands.", "r²SCAN can choose the wrong magnetic order, or give one to a crystal that really has none."], "caution": "Some of these results are doubtful; see the notes after them.", "structure": {"cell": {"a": 6.866, "b": 7.015, "c": 7.051}, "sites": [["Pb", "2a", 0, 0, 0], ["Cr", "2d", 0, 0, 0.5], ["Pa", "4l", 0, 0.5, 0.2596], ["O", "4i", 0, 0.3235, 0], ["O", "4j", 0, 0.2973, 0.5], ["O", "8o", 0.1913, 0, 0.2903]], "relaxed_in": "r²SCAN", "before_relaxation": {"source": "a calculated one from the Alexandria database", "space_group": "Cmmm", "cell": {"a": 6.966, "b": 7.079, "c": 7.104}, "sites": [["Pb", "2a", 0, 0, 0], ["Cr", "2d", 0, 0, 0.5], ["Pa", "4l", 0, 0.5, 0.2587], ["O", "4i", 0, 0.3227, 0], ["O", "4j", 0, 0.301, 0.5], ["O", "8o", 0.1943, 0, 0.2834]]}}, "values": {"formation_energy_eV_per_atom": -2.855, "energy_above_hull_meV_per_atom": 185, "cohesive_energy_eV_per_atom": 6.34, "band_gap_eV": 0.12, "gap_is_direct": false, "least_direct_gap_eV": 0.24, "density_g_per_cm3": 8.31, "volume_Å3_per_atom": 14.15, "magnetic_order": "antiferromagnetic", "kind_of_order_is_decided_in_this_method": true, "net_moment_μB_per_formula_unit": 0.0, "formation_energy_with_spin_orbit_eV_per_atom": -2.849, "band_gap_with_spin_orbit_eV": 0.1, "dimensions_of_bonding": 3, "is_polar": false, "nearest_neighbours_Å": {"Cr–O": 1.98, "Pa–O": 2.13, "Pb–O": 2.27}, "neighbours": {"Pb": "6 O (2 at 2.27 and 4 at 2.43 Å)", "Cr": "6 O (4 at 1.98 and 2 at 2.09 Å) [CrO₆ octahedron, angles 83 to 97°]", "Pa": "6 O (2 at 2.13 and 4 at 2.21 Å) [PaO₆ octahedron, angles 68 to 106°]", "O1": "2 Pa at 2.21 Å and 1 Pb at 2.27 Å", "O2": "1 Cr at 2.09 Å and 2 Pa at 2.21 Å", "O3": "1 Cr at 1.98 Å, 1 Pa at 2.13 Å and 1 Pb at 2.43 Å"}, "shortest_distances_of_other_pairs_Å": {"Pa–Pa": 3.39, "Pb–Cr": 3.53, "Cr–Pa": 3.83, "Pb–Pa": 3.89}, "lowest_mixture_of_other_formulas": [{"formula": "PbPa2O6", "space_group": "P-3m1", "share_of_atoms": 0.5, "formation_energy_eV_per_atom": -3.316, "structure_is_by_analogy": true}, {"formula": "CrPaO4", "space_group": "Pbcn", "share_of_atoms": 0.333, "formation_energy_eV_per_atom": -3.265, "structure_is_by_analogy": true}, {"formula": "PbCrO4", "space_group": "P2_1/c", "share_of_atoms": 0.167, "formation_energy_eV_per_atom": -1.765, "structure_is_from": "the Materials Project"}], "energy_above_that_mixture_meV_per_atom": 185}, "notes_on_the_results": {"notes": ["Through its 6 O, Pb shares edges with 2 Cr, and corners with 8 Pa. Through its 6 O, Cr shares edges with 2 Pb, and corners with 8 Pa. Through its 6 O, Pa shares edges with 2 Pa, and corners with 4 Pb and 4 Cr.", "The formation energy is relative to fcc Pb, antiferromagnetic bcc Cr, tetragonal Pa and O₂ molecules.", "Spin–orbit coupling changes the gap by at most a third, and on average narrows the direct gaps by under a third of the least one, so the bands are taken not to be inverted by it. Its band edges weren't searched for again with spin–orbit coupling, so its gap with that may be too wide.", "Without a U, the gap in r²SCAN of a compound with moments on an open d shell can be several times too narrow."]}, "run_times": {"relaxation_and_ground_state": ["The learned potential PET-OMat, first guess at the structure, which DFT may not use (12 atoms): 6 s on 4 vCPUs (AMD EPYC).", "r²SCAN single point, 5 runs (12 atoms): from 11 s (150 k-points, light settings) to 24 s (192 k-points, spin-polarised, light settings) on 4 vCPUs (Intel Xeon), summing to 93 s.", "r²SCAN single point, 12 runs (spin-polarised): from 5 s (12 atoms, 256 k-points, light settings) to 44 s (48 atoms, 48 k-points, light settings) on 16 vCPUs, summing to 5.0 min.", "r²SCAN relaxation, 4 runs (spin-polarised): from 16 s (24 atoms, 48 k-points, 6 steps) to 81 s (48 atoms, 24 k-points, 7 steps) on 16 vCPUs, summing to 2.6 min.", "r²SCAN single point with band energies, 4 runs (48 atoms, spin-polarised): from 19 s (18 k-points, bands at 15 k-points) to 92 s (128 k-points, bands at 72 k-points) on 16 vCPUs (AMD EPYC), summing to 3.4 min.", "r²SCAN+SOC single point with band energies (48 atoms, 18 k-points, bands at 15 k-points): 71 s on 16 vCPUs (AMD EPYC).", "Together these used 3.4 vCPU-hours."]}}